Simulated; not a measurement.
{"molecule": "WS", "what": "How tungsten monosulfide ionises, takes up an electron and breaks into ions, in the gas", "formula": "SW", "about": "Each species is calculated as one molecule in vacuum, in its lowest form found. Molecules are chosen to fill series, and some have never been made.", "series": ["The ions of MS, in the gas", "The ions of WX (X doubly bound), in the gas", "The ions of WOₙS, in the gas", "The ions of WSₙ, in the gas", "The ions of WSFₙ, in the gas", "The ions of WSClₙ, in the gas", "Ions by the loss of S from MS, in the gas", "Ions by the loss of X from WX (X doubly bound), in the gas", "Ions by the loss of S from WOₙS, in the gas", "Ions by the loss of S from WSₙ, in the gas", "Ions by the loss of S from WSFₙ, in the gas", "Ions by the loss of S from WSClₙ, in the gas"], "method": {"program": "PySCF 2.15.1, with density fitting. Our own code converges most of its orbitals, by direct minimisation, moves the atoms, and does some of its sums in a faster order.", "structures": "Relaxed in ωB97X-D3(BJ) and def2-TZVP (def2-SVP on C and H past 12 atoms), with core potentials beyond Kr, and with diffuse s and p functions for an anion. Differences of its forces gave the harmonic vibrations. Hirshfeld's charges and spins rest on spherical, spin-restricted Hartree–Fock atoms in their ground configurations, with fractional fillings.", "search": "A neutral's shapes, conformers and spins were searched with the learned potential OrbMol-v2, and then with DFT. Each ion was relaxed in its likely spins, first in def2-SVP, from the neutral's structure, from forms that the potential proposed and, with up to 8 atoms, from stretched and bent ones. It's the lowest form that any start reached, even if its bonds changed. Other isomers weren't searched for, and may lie lower.", "energies": "Differences of single points on those structures, with all electrons and scalar relativity (X2C), in x2c-TZVPPall with diffuse s, p and d functions (on H, x2c-TZVPall with a diffuse s). Each electronic state is the lowest found in ωB97X-D3(BJ), and the other methods start from it. Open shells are unrestricted, and so is a singlet where that was found to lower it. The main method is ωB97M-V, whose VV10 term is added after convergence, and B2GP-PLYP is a double hybrid. Each species has the spin that is lowest in ωB97M-V, unless all three other functionals put another lower. PBE0, and r²SCAN more so, tend to spread a hole or an extra electron too widely, which makes such ions too stable. An anion counts only if it holds its electron, in ωB97M-V and at its own structure, since the energy of one that doesn't depends on the basis.", "CCSD(T)": "On BHandHLYP's determinant of the same state, in x2c-QZVPPall with diffuse s to f functions (on H, x2c-TZVPPall with diffuse s and p). The empty orbitals are cut to the natural ones with fillings over about 10⁻⁴, and MP2 adds the rest. The valence is correlated, with the outer core of groups 1 to 12 and the filled d shell of groups 13 and 14. It isn't extrapolated to a complete basis.", "shared_terms": "Every method's value includes the same spin–orbit shift, from two-component X2C with Boettger's screening, in a split-valence basis, with 30% exact and 70% non-collinear Slater exchange, whose spin part is scaled where a transition metal's spin would otherwise change. In tests that scaling itself lowered a state by up to 0.14 eV (2% of an ionisation energy), and which states had it isn't recorded. The shift can also miss much of a degenerate level's lowering, which matters most in small radicals of heavy metals. Adiabatic values and thresholds are for 0 K, with the same unscaled zero-point energies. Vertical ones have none. An affinity is positive where the anion lies below the neutral."}, "checks_against_measurements": ["On 24 measured vertical ionisation energies of transition metals' compounds (d⁰ and d¹⁰ halides and oxides, metallocenes and two carbonyls), ωB97M-V is off by a mean of 0.22 eV (2.3%), which passes the limit of 5% that was set beforehand, as do its trends. It had no case like this one, so this counts as unchecked.", "On 23 measured adiabatic ionisation energies of transition metals' compounds (small oxides, carbonyls, Cp compounds and three monofluorides), ωB97M-V is off by a mean of 0.22 eV (2.9%), which passes the limit of 5% that was set beforehand, as do its trends. It had no case like this one, so this counts as unchecked.", "On 36 measured adiabatic electron affinities of transition metals' compounds (mostly oxides and carbonyls, with only two halides), ωB97M-V is off by a mean of 0.20 eV (9.8%), which passes the limit of 12% that was set beforehand, as do its trends. It had no case like this one, so this counts as unchecked.", "On 14 measured vertical detachment energies (two thirds of them of metal halides' closed-shell anions), ωB97M-V is off by a mean of 0.13 eV (2.7%), but that is too few to judge. It gave no value for 1 more. Its mean signed error is -2.0%, and its largest is 0.22 eV. Its differences between related molecules are 17% off, and 5 of the 5 that are clearly not zero have the right sign. The other methods' mean errors are PBE0-D3(BJ) 11.1% on 14, r²SCAN-D4 15.0% on 14, B2GP-PLYP-D3(BJ) 5.4% on 14, CCSD(T) 1.2% on 14.", "On 16 measured thresholds of dissociative ionisation (of halomethanes, three hydrides and three carbonyls), ωB97M-V is off by a mean of 0.25 eV (2.1%), which passes the limit of 3% that was set beforehand, as do its trends. It had no case like this one, so this counts as unchecked.", "Vertical affinities and the other thresholds have no check of their own."], "check_of_the_search": "120 of these molecules, of up to 25 atoms, were drawn at random and calculated again from other starts, with twice the search. Of 63 main-group ones, 59 kept their ionisation energies and adiabatic affinity within 0.05 eV (about 0.5% of an ionisation energy), and in 1 a value changed by over 0.2 eV or only one search found the ion. Of 57 with a transition metal, 54 kept their ionisation energies and adiabatic affinity within 0.05 eV (about 0.5% of an ionisation energy), and in none a value changed by over 0.2 eV or only one search found the ion.", "check_in_a_second_code": "Psi4 1.11 repeated ωB97M-V's single points for 56 small molecules drawn at random, from its own first guess and with no search for the electronic state. Of 99 adiabatic ionisation energies and affinities, 88 agree within 0.02 eV (about 0.2% of an ionisation energy, or 1% of an affinity), and 9 differ by over 0.1 eV. In 8 of those Psi4's total energies are the higher, as they would be if it stopped in a higher state. The median difference is 0.3 meV. ", "doubts": ["Some of these results are doubtful; see the notes after them."], "ionisation": {"vertical_ionisation_energy": {"eV": {"ωB97M-V": 7.65, "PBE0-D3(BJ)": 7.3, "r²SCAN-D4": 7.15, "B2GP-PLYP-D3(BJ)": 7.54, "CCSD(T)": 7.54}, "agreement": "They agree on its sign, and span 0.50 eV (7% of ωB97M-V's).", "of_which_eV": {"spin–orbit": 0.26}}, "adiabatic_ionisation_energy": {"eV": {"ωB97M-V": 7.64, "PBE0-D3(BJ)": 7.3, "r²SCAN-D4": 7.15, "B2GP-PLYP-D3(BJ)": 7.52, "CCSD(T)": 7.55}, "agreement": "They agree on its sign, and span 0.49 eV (6% of ωB97M-V's).", "of_which_eV": {"zero-point": 0.0, "spin–orbit": 0.26}}, "the_ion's_relaxation_from_the_neutral's_structure_in_ωB97M-V_eV": -0.01, "the_orbital_that_is_emptied_in_ωB97M-V": {"percent_on": {"W 6s": 76, "W 5d": 20}, "rms_radius_Å": 1.8, "without_that_electron_it_is_a": "quartet"}}, "attachment": {"vertical_electron_affinity": {"eV": {"ωB97M-V": 1.47, "PBE0-D3(BJ)": 1.51, "r²SCAN-D4": 1.59, "B2GP-PLYP-D3(BJ)": 1.28, "CCSD(T)": 1.37}, "agreement": "They agree on its sign, and span 0.31 eV (21% of ωB97M-V's).", "of_which_eV": {"spin–orbit": 0.08}}, "adiabatic_electron_affinity": {"eV": {"ωB97M-V": 1.6, "PBE0-D3(BJ)": 1.63, "r²SCAN-D4": 1.72, "B2GP-PLYP-D3(BJ)": 1.39, "CCSD(T)": 1.52}, "agreement": "They agree on its sign, and span 0.33 eV (21% of ωB97M-V's).", "of_which_eV": {"zero-point": 0.01, "spin–orbit": 0.08}}, "anion's_vertical_detachment_energy": {"eV": {"ωB97M-V": 1.73, "PBE0-D3(BJ)": 1.75, "r²SCAN-D4": 1.8, "B2GP-PLYP-D3(BJ)": 1.55, "CCSD(T)": 1.59}, "agreement": "They agree on its sign, and span 0.25 eV (14% of ωB97M-V's).", "of_which_eV": {"spin–orbit": 0.05}}, "the_ion's_relaxation_from_the_neutral's_structure_in_ωB97M-V_eV": -0.12, "the_extra_electron's_orbital_in_the_relaxed_anion_in_ωB97M-V": {"percent_on": {"W 5d": 58, "S 3p": 30, "beyond the free atoms' filled and partly filled shells": 12}, "rms_radius_Å": 1.9, "without_that_electron_it_is_a": "triplet"}}, "breaking": {"a_threshold_is": "The least energy that an electron has to bring, for two parts at rest in their lowest forms. An ion can appear later than that, since no barrier or rate of breaking is calculated, and attachment happens only at the molecule's resonances, which aren't calculated either. A negative threshold means that the step gives out energy. To break a bond into neutrals or an ion pair, an electron usually has to excite the molecule first, which can take several eV more than the energy given. Only the breaks that are listed were calculated, and another, such as one within a ligand or the loss of H2 or HX, may need less.", "breaks": [{"parts": [{"species": "W", "name": "tungsten atom", "spins": {"W": "septet", "W⁺": "sextet", "W⁻": "sextet"}, "in_ωB97M-V_eV": {"adiabatic ionisation energy": 7.57, "adiabatic electron affinity": 1.06}}, {"species": "S", "name": "sulfur atom", "spins": {"S": "triplet", "S⁺": "quartet", "S⁻": "doublet"}, "in_ωB97M-V_eV": {"adiabatic ionisation energy": 10.38, "adiabatic electron affinity": 2.13}}], "thresholds": [{"bond dissociation energy at 0 K": "WS → W + S", "eV": {"ωB97M-V": 5.1, "PBE0-D3(BJ)": 4.73, "r²SCAN-D4": 4.73, "B2GP-PLYP-D3(BJ)": 5.36, "CCSD(T)": 5.15}, "agreement": "They agree on its sign, and span 0.63 eV (12% of ωB97M-V's).", "of_which_eV": {"zero-point": -0.04, "spin–orbit": 0.35}}, {"dissociative ionisation": "e⁻ + WS → W⁺ + S + 2 e⁻", "eV": {"ωB97M-V": 12.67, "PBE0-D3(BJ)": 12.54, "r²SCAN-D4": 12.65, "B2GP-PLYP-D3(BJ)": 12.88, "CCSD(T)": 12.78}, "agreement": "They agree on its sign, and span 0.34 eV (3% of ωB97M-V's).", "of_which_eV": {"zero-point": -0.04, "spin–orbit": 0.05}, "dissociation_energy_of_WS⁺_into_these_in_ωB97M-V_eV": 5.03}, {"dissociative ionisation": "e⁻ + WS → W + S⁺ + 2 e⁻", "eV": {"ωB97M-V": 15.48, "PBE0-D3(BJ)": 15.12, "r²SCAN-D4": 15.1, "B2GP-PLYP-D3(BJ)": 15.62, "CCSD(T)": 15.39}, "agreement": "They agree on its sign, and span 0.52 eV (3% of ωB97M-V's).", "of_which_eV": {"zero-point": -0.04, "spin–orbit": 0.35}, "dissociation_energy_of_WS⁺_into_these_in_ωB97M-V_eV": 7.84}, {"dissociative attachment": "e⁻ + WS → W⁻ + S", "eV": {"ωB97M-V": 4.04, "PBE0-D3(BJ)": 3.97, "r²SCAN-D4": 4.04, "B2GP-PLYP-D3(BJ)": 4.35, "CCSD(T)": 4.05}, "agreement": "They agree on its sign, and span 0.38 eV (9% of ωB97M-V's).", "of_which_eV": {"zero-point": -0.04, "spin–orbit": 0.33}, "dissociation_energy_of_WS⁻_into_these_in_ωB97M-V_eV": 5.63}, {"dissociative attachment": "e⁻ + WS → W + S⁻", "eV": {"ωB97M-V": 2.97, "PBE0-D3(BJ)": 2.66, "r²SCAN-D4": 2.6, "B2GP-PLYP-D3(BJ)": 3.35, "CCSD(T)": 3.12}, "agreement": "They agree on its sign, and span 0.75 eV (25% of ωB97M-V's).", "of_which_eV": {"zero-point": -0.04, "spin–orbit": 0.33}, "dissociation_energy_of_WS⁻_into_these_in_ωB97M-V_eV": 4.57}, {"ion pair": "e⁻ + WS → W⁺ + S⁻ + e⁻", "eV": {"ωB97M-V": 10.54, "PBE0-D3(BJ)": 10.47, "r²SCAN-D4": 10.52, "B2GP-PLYP-D3(BJ)": 10.88, "CCSD(T)": 10.76}, "agreement": "They agree on its sign, and span 0.41 eV (4% of ωB97M-V's).", "of_which_eV": {"zero-point": -0.04, "spin–orbit": 0.03}}]}], "notes": ["In ωB97M-V the lowest dissociative ionisation here is e⁻ + WS → W⁺ + S + 2 e⁻, at 12.67 eV. It's the lowest in the other methods too.", "In ωB97M-V the lowest dissociative attachment here is e⁻ + WS → W + S⁻, at 2.97 eV. It's the lowest in the other methods too."]}, "structures": [{"species": "WS", "spin": "triplet", "⟨S²⟩_in_ωB97M-V": 2.1, "spins_relaxed": ["singlet", "triplet", "quintet"], "electronic_energies_of_other_low_spins_over_this_one_eV": {"quintet": {"ωB97M-V": 0.23, "PBE0-D3(BJ)": -0.15, "r²SCAN-D4": -0.31, "B2GP-PLYP-D3(BJ)": 0.23}, "singlet": {"ωB97M-V": 0.41, "PBE0-D3(BJ)": 0.3, "r²SCAN-D4": -0.03, "B2GP-PLYP-D3(BJ)": 0.22, "note": "This is a mixture of spins (⟨S²⟩ is 1.00 in ωB97M-V), so the pure singlet's gap may differ much. It's probably about twice as large."}}, "starts_relaxed": {"by the learned potential": 30, "by DFT": 9}, "in_ωB97X-D3(BJ)": {"parts": [{"part": "W", "count": 1, "Hirshfeld_charge_e": 0.15, "Hirshfeld_spin": 2.14}, {"part": "S", "count": 1, "distances_Å": {"W–S": 2.052}, "Hirshfeld_charge_e": -0.15, "Hirshfeld_spin": -0.14}], "zero_point_energy_eV": 0.038, "harmonic_wavenumbers_cm⁻¹": "614", "atoms_Å": "W 0.000 0.000 0.000; S -1.981 -0.266 -0.464"}}, {"species": "WS⁺", "spin": "quartet", "⟨S²⟩_in_ωB97M-V": 3.86, "spins_relaxed": ["doublet", "quartet"], "starts_relaxed": {"by DFT": 8}, "in_ωB97X-D3(BJ)": {"parts": [{"part": "W", "count": 1, "Hirshfeld_charge_e": 0.87, "Hirshfeld_spin": 3.24}, {"part": "S", "count": 1, "distances_Å": {"W–S": 2.035}, "Hirshfeld_charge_e": 0.13, "Hirshfeld_spin": -0.24}], "zero_point_energy_eV": 0.039, "harmonic_wavenumbers_cm⁻¹": "624", "atoms_Å": "W 0.000 0.000 0.000; S -1.960 -0.310 -0.449"}}, {"species": "WS⁻", "spin": "quartet", "⟨S²⟩_in_ωB97M-V": 3.89, "spins_relaxed": ["doublet", "quartet", "sextet"], "electronic_energies_of_other_low_spins_over_this_one_eV": {"sextet": {"ωB97M-V": 0.25, "PBE0-D3(BJ)": -0.07, "r²SCAN-D4": -0.14, "B2GP-PLYP-D3(BJ)": 0.19}}, "starts_relaxed": {"by DFT": 12}, "in_ωB97X-D3(BJ)": {"parts": [{"part": "W", "count": 1, "Hirshfeld_charge_e": -0.47, "Hirshfeld_spin": 2.97}, {"part": "S", "count": 1, "distances_Å": {"W–S": 2.149}, "Hirshfeld_charge_e": -0.53, "Hirshfeld_spin": 0.03}], "zero_point_energy_eV": 0.031, "harmonic_wavenumbers_cm⁻¹": "504", "atoms_Å": "W 0.000 0.000 0.000; S -2.097 -0.247 -0.401"}}], "notes_on_the_results": {"doubts": ["CCSD(T) is unsure, since its triples move it by 0.83 eV for e⁻ + WS → W⁺ + S + 2 e⁻ (and over 0.6 eV for 4 more thresholds).", "The spin–orbit shift, which is only rough for a transition metal's ions, is 0.35 eV for e⁻ + WS → W + S⁺ + 2 e⁻ (and over 0.1 eV for the adiabatic ionisation energy, the vertical ionisation energy and 3 more thresholds).", "The methods disagree on the spin of WS: the quintet is lower in PBE0-D3(BJ) and r²SCAN-D4, by up to 0.31 eV. The relaxed WS is taken as the triplet in every method.", "The methods disagree on the spin of WS: the singlet is lower in r²SCAN-D4, by up to 0.03 eV. The relaxed WS is taken as the triplet in every method.", "In the reference determinant of B2GP-PLYP-D3(BJ), WS is a mixture of spins (⟨S²⟩ is 2.35, against 2.00 for a pure triplet), which makes B2GP-PLYP-D3(BJ) less sure.", "In the reference determinant of B2GP-PLYP-D3(BJ), WS⁺ is a mixture of spins (⟨S²⟩ is 4.07, against 3.75 for a pure quartet), which makes B2GP-PLYP-D3(BJ) less sure.", "The methods disagree on the spin of WS⁻: the sextet is lower in PBE0-D3(BJ) and r²SCAN-D4, by up to 0.14 eV. The relaxed WS⁻ is taken as the quartet in every method.", "In the reference determinant of B2GP-PLYP-D3(BJ), WS⁻ is a mixture of spins (⟨S²⟩ is 4.16, against 3.75 for a pure quartet), which makes B2GP-PLYP-D3(BJ) less sure.", "The quintet of W lies too close to its septet to be sure of its spin.", "In the reference determinant of B2GP-PLYP-D3(BJ), WS⁺ at the neutral's structure is a mixture of spins (⟨S²⟩ is 4.11, against 3.75 for a pure quartet), which makes B2GP-PLYP-D3(BJ) less sure.", "In the reference determinant of B2GP-PLYP-D3(BJ), WS⁻ at the neutral's structure is a mixture of spins (⟨S²⟩ is 4.08, against 3.75 for a pure quartet), which makes B2GP-PLYP-D3(BJ) less sure.", "In ωB97M-V, WS at the anion's structure is a mixture of spins (⟨S²⟩ is 2.18, against 2.00 for a pure triplet), and no energy is corrected for that."]}, "run_times": ["search over shapes, conformers and spins, with the learned potential OrbMol-v2 (2 atoms): 10 s on 4 vCPUs (AMD EPYC).", "ωB97X-D3(BJ) relaxations of a neutral species, with its vibrations, and its single points in four functionals and with spin–orbit coupling, and its ions at that structure, its Hartree–Fock orbitals and its dipole in small fields, in PySCF, 3 runs (1 to 2 atoms): 23 to 610 s each on 4 vCPUs (AMD EPYC).", "CCSD(T) in a quadruple-zeta basis, in PySCF, 9 runs (1 to 2 atoms): 6 to 330 s each on 4 vCPUs (AMD EPYC).", "ωB97X-D3(BJ) relaxations of a cation, with its vibrations, and its single points in four functionals and with spin–orbit coupling, in PySCF, 3 runs (1 to 2 atoms): 10 to 190 s each on 4 vCPUs (AMD EPYC, Intel Xeon).", "ωB97X-D3(BJ) relaxations of an anion, with its vibrations, and its single points in four functionals and with spin–orbit coupling, in PySCF, 3 runs (1 to 2 atoms): 16 to 407 s each on 4 vCPUs (AMD EPYC)."]}